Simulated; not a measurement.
{"formula": "Cs2Cu2MnCl6", "space_group": "C2/m", "property": "relaxed structure and formation energy", "method": {"name": "r²SCAN+U+rVV10 (U = 1.7 eV on Mn)", "program": "dft", "known_error": "On oxides and halides with a U in our tests, it missed measured formation enthalpies by 0.03 eV per atom and volumes by 2% on average. Its competing phases and elements may have used any of our builds. Put on one zero, their energies agreed within 0.13 meV per atom in nine of ten, but about one magnetic run in fifty ended in another state."}, "notes": ["A learned potential took the relaxation's first steps, and DFT finished it. No distortion of lower symmetry was looked for, except any that an order of spins or orbitals brings, so the crystal may be unstable against one.", "The hull is built from a list of measured and predicted phases of these elements, in the same method. Most of those were relaxed by a learned potential and then loosely by DFT, which in a few left the potential's cell as it was.", "The energies of the metals with a U, and of O₂, F₂ and Cl₂, each have a shift that is fitted to measured formation enthalpies.", "A label such as Cl1 counts that element's sites, in the structure's order.", "The formation energy is relative to bcc Cs, fcc Cu, Mn's fitted energy and Cl₂'s fitted energy.", "Our list of phases has no other structure of this formula, so none was compared.", "r²SCAN binds monovalent Cu in halides too weakly against divalent Cu and the metal, by 0.3 to 0.5 eV for each Cu atom in our tests against measurement. So it makes the real CuCl, CuBr and CuI unstable, and halides with less Cu too stable.", "Its gap is called direct or indirect in the zone of the magnetic cell, which is twice as large as the crystal's primitive cell and folds its bands.", "In our tests on five chlorides and bromides, the gap in r²SCAN with a U was up to 1.5 eV too narrow.", "r²SCAN+U+rVV10 can choose the wrong magnetic order, or give one to a crystal that really has none."], "values": {"formation_energy_eV_per_atom": -1.511, "energy_above_hull_meV_per_atom": 35, "band_gap_eV": 1.99, "gap_is_direct": true, "least_direct_gap_eV": 1.99, "density_g_per_cm3": 3.84, "volume_Å3_per_atom": 25.99, "magnetic_order": "antiferromagnetic", "kind_of_order_is_decided_in_this_method": true, "net_moment_μB_per_formula_unit": 0.0, "dimensions_of_bonding": 3, "is_polar": false, "nearest_neighbours_Å": {"Cu–Cl": 2.22, "Mn–Cl": 2.53, "Cs–Cu": 3.5}, "neighbours": {"Cs": "1 Cu at 3.50 Å and 12 Cl at 3.54 to 3.99 Å [CsCl₁₂ cuboctahedron]", "Cu": "3 Cl (1 at 2.22 and 2 at 2.23 Å), 1 Cu at 2.60 Å and 1 Cs at 3.50 Å [CuCl₃ trigonal plane]", "Mn": "6 Cl at 2.53 Å [MnCl₆ octahedron, angles 87 to 93°]", "Cl1": "1 Cu at 2.22 Å, 1 Mn at 2.53 Å (Cu–Cl–Mn 147°) and 4 Cs (1 at 3.54, 2 at 3.66 and 1 at 3.99 Å)", "Cl2": "1 Cu at 2.23 Å, 1 Mn at 2.53 Å (Cu–Cl–Mn 150°) and 4 Cs at 3.57 to 3.90 Å"}, "lowest_mixture_of_other_formulas": [{"formula": "CsCu2Cl3", "space_group": "P-1", "share_of_atoms": 0.545, "formation_energy_eV_per_atom": -1.184, "structure_is_by_analogy": true}, {"formula": "CsMnCl3", "space_group": "R-3m", "share_of_atoms": 0.455, "formation_energy_eV_per_atom": -1.982, "structure_is_from": "the Materials Project"}], "energy_above_that_mixture_meV_per_atom": 35}, "structure": {"cell": {"a": 12.643, "b": 7.307, "c": 7.529, "beta": 124.71}, "sites": [["Cs", "4i", 0.2417, 0, 0.7245], ["Cu", "4i", 0.4295, 0, 0.2898], ["Mn", "2a", 0, 0, 0], ["Cl", "4i", 0.2427, 0, 0.255], ["Cl", "8j", 0.002, 0.2377, 0.2469]], "relaxed_in": "r²SCAN+U+rVV10 (U = 1.7 eV on Mn)", "before_relaxation": {"source": "a calculated one from the Alexandria database", "space_group": "C2/m", "cell": {"a": 12.782, "b": 7.379, "c": 7.633, "beta": 122.43}, "sites": [["Cs", "4i", 0.2358, 0, 0.7111], ["Cu", "4i", 0.4299, 0, 0.281], ["Mn", "2a", 0, 0, 0], ["Cl", "4i", 0.2376, 0, 0.2264], ["Cl", "8j", 0.007, 0.2372, 0.2483]]}}, "notes_on_the_results": {"notes": ["Through its 3 Cl, Cu shares corners with 3 Mn. Through its 6 Cl, Mn shares corners with 6 Cu. That count leaves out Cs.", "The CsCu₂Cl₃ in the mixture lies 31 meV per atom below a measured form, which is in space group Cmcm (COD 7246301).", "Occupations of the d shells' natural orbitals, out of 1 for each spin, with U = 1.7 eV on Mn: Mn, majority 1.00 × 3, 0.99 × 2 and minority 0.10, 0.09, 0.03 × 3."]}, "run_times": {"relaxation_and_ground_state": ["The learned potential PET-OMat, first guess at the structure, which DFT may not use (11 atoms): 7 s on 4 vCPUs (AMD EPYC).", "r²SCAN+U+rVV10 single point, 3 runs (11 atoms, spin-polarised): from 13 s (36 k-points, light settings) to 37 s (36 k-points) on 4 vCPUs (Intel Xeon), summing to 66 s.", "r²SCAN+U+rVV10 single point, 4 runs (22 atoms, spin-polarised): from 6 s (18 k-points, light settings) to 19 s (72 k-points) on 16 vCPUs, summing to 51 s.", "r²SCAN+U+rVV10 relaxation, 4 runs (spin-polarised): from 7 s (11 atoms, 5×5×5 k-mesh, 2 steps) to 30 s (22 atoms, 18 k-points, 7 steps) on 16 vCPUs, summing to 66 s.", "r²SCAN+U+rVV10 single point with band energies, 2 runs (22 atoms, 72 k-points, spin-polarised): 25 s (bands at 20 k-points) and 55 s (bands at 54 k-points) on 16 vCPUs (Intel Xeon).", "Together these used 57 vCPU-minutes."]}}